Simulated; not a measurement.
{"formula": "Ba2Pt3", "space_group": "Cmce", "property": "orbital make-up of the electronic states", "method": {"name": "r²SCAN, with Löwdin's projections of the states", "program": "our DFT code", "known_error": "In our tests on 61 crystals, our DFT code and VASP agreed within 0.05 eV on a centre and 1 point on a share nine times in ten, but another choice of orbitals often changes a share by 10 to 60% of itself, and typically moves a centre by 0.1 eV, or by 0.3 for an early metal's d and 0.7 for a metal's p."}, "notes": ["Our DFT code projects the states on free atoms' orbitals, made orthogonal by Löwdin's method, and our own script averages over energy, so counts and shares are approximate.", "A shell's centre is the mean energy of the middle 80% of its filled states, over all its element's atoms, and its marks are the means around their 10% and 90% points. Its count includes its share of the bonds, so a formally empty shell has one too.", "Energies are from the Fermi level, and states are counted down to −12 eV, or −17 for Ba 5p. A shell may have gaps between its marks, so its centre is a mean and needn't be a level. Weight in a distant band can pull a mark far out, and the centre too.", "Densities of states are of both spins, and are converged to about 5%, except beside narrow peaks and in dips. Those at the Fermi level are averaged over about 0.1 eV, so beside a steep edge they take in its tail.", "The rest of the states lies in shells that aren't named, such as most elements' outer s, or in no orbital, as between the atoms. Most metals' empty p shells aren't projected on, so their neighbours' counts and shares take in part of that weight.", "The empty d shell of Ba is projected on for the shares, and not for the counts.", "The d shell of Ba is wide enough to take in part of the neighbours' states, so its weight at the Fermi level can be too high.", "These states are calculated without spin–orbit coupling, which would split Ba 5p and Pt 5d."], "structure": {"cell": {"a": 5.546, "b": 10.624, "c": 8.568}, "sites": [["Ba", "8f", 0, 0.1559, 0.4092], ["Pt", "4a", 0, 0, 0], ["Pt", "8e", 0.25, 0.4132, 0.25]], "relaxed_in": "r²SCAN", "starting_structure": "a calculated one from the Open Quantum Materials Database"}, "values": {"filled_shells": {"Ba 5p": {"electrons_per_atom": 6.0, "centre_eV": -13.91, "lower_mark_eV": -14.4, "upper_mark_eV": -13.2}, "Pt 5d": {"electrons_per_atom": 9.3, "centre_eV": -3.0, "lower_mark_eV": -4.7, "upper_mark_eV": -1.4}}, "states_at_the_fermi_level_per_eV_per_atom": 0.26, "mean_states_per_eV_per_atom_in_ranges_from_the_fermi_level": {"−1.5 to 0 eV": 0.5, "−0.3 to 0 eV": 0.21, "0 to 0.3 eV": 0.39, "0 to 1.5 eV": 0.62}, "shares_at_the_fermi_level_percent": {"Pt 5d": 37, "Ba 5d": 32, "the rest": 31}, "states_at_the_fermi_level_per_eV_per_atom_of_its_element": {"Ba 5d": 0.21, "Pt 5d": 0.16}}, "ground_state": {"method": "r²SCAN", "program": "our DFT code", "energy_above_hull_meV_per_atom": 0, "magnetic_order": "none"}, "notes_on_the_results": {"notes": ["Within 1.5 eV of the Fermi level the density of states, per eV and atom and averaged over about 0.1 eV, is highest (1.04) at the lower end of that range. Within 1.5 eV of the Fermi level it is lowest (0.19) at −0.25 eV."]}, "run_times": {"this_property": ["Our DFT code, r²SCAN single point with density of states, 2 runs (10 atoms, 196 k-points, 1,568-point k-mesh for the density of states): 37 to 45 s each on 16 vCPUs (AMD EPYC).", "Of these, the runs added for the analysis of the shells (methods run: r²SCAN) used 12 vCPU-minutes.", "Of these, the runs added for the analysis of the Fermi level (methods run: r²SCAN) used 9.9 vCPU-minutes.", "A calculation may also rest on runs that weren't added for it."]}}